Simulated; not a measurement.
{"fragment": "Me-amd", "formula": "C4H9N2", "abbreviations": {"Me-amd": "N,N'-dimethylacetamidinate, C4H9N2"}, "face": "θ-CuAl₂(101)", "about": "Part of a network of reactions for the thermal atomic layer deposition of CuAl2 on itself. The slab was cut from the crystal at rev-vdW-DF2's lattice (a = 6.044, c = 4.870 Å), and is 6.3 Å thick, with its lowest 42% of atoms held and Al and Cu outermost. In rev-vdW-DF2 its surface energy is 20% above that of the lowest face that was tried, (001), at chemical potentials midway between those of the film's equilibria with its two neighbouring solids. In rev-vdW-DF2's tests of this slab with Cl, CO and an adatom, a finer k-mesh than the energies' moved an energy of adsorption by up to 0.03 eV (2.5%), a wider cell (where the site was the same) by 0.01 eV (1.1%), and more held layers by 0.11 eV (10.4%), where the percentages are of those energies' mean size. By rev-vdW-DF2's static energies this ending would take up more Al even at the film's Al-poor limit, so a lone fragment here binds to a face that would probably be partly covered. The film is taken to be this form of the crystal, though it may grow in another, or be amorphous.", "method": "Plane-wave PAW DFT. rev-vdW-DF2 made the structures and vibrations, from starts that learned potentials proposed, and r²SCAN+rVV10, optB88-vdW and RPBE are single points on those structures. optB88-vdW is close kin to rev-vdW-DF2, so their agreement shows little, and RPBE has no dispersion, so it binds large fragments too weakly. A star marks what is adsorbed. Each fragment is alone in its cell on a clean face, where a film that grows is crowded and rough. Energies are electronic, with no zero-point energy unless they say so. The slab is Al48Cu24, with its lowest 30 atoms held, in a cell of 1.41 nm² by 25 Å, with a dipole correction. Its k-mesh is 2×2 shifted for structures and 3×3 shifted for energies, which are extrapolated from a Gaussian smearing of 0.2 eV. Each energy had a search for lower electronic states. rev-vdW-DF2's also tested for a magnet, and the other methods have spin only where it found one. Free molecules and solids were relaxed in rev-vdW-DF2 too, in cells and meshes of their own, and each method has one cutoff for them and the slab. Atoms count as bonded within 1.22 times the sum of their covalent radii plus 0.1 Å, and hollows of different stacking aren't told apart. Wavenumbers are with the slab held still, so by the reduced mass the stretch of a bond to one of its atoms is too low, by up to about half where that atom is much the lighter.", "search": "The learned potential PET-MAD relaxed 112 starts, which were made by docking it at random sites. It then tried 96 changes to the lowest. Another learned potential relaxed 144 more starts. DFT relaxed 7 of the proposed structures.", "known_errors": ["Against 9 binding energies of H, O and small molecules on Ru, Rh and Ir, derived from measurements, the mean absolute error was 0.33 eV (29% of the mean size) in rev-vdW-DF2, 0.49 (43%) in r²SCAN+rVV10, 0.33 (29%) in optB88-vdW and 0.29 (25%) in RPBE. In rev-vdW-DF2, all of them were too strong. RPBE's error is mostly that of NH₃ and two alkanes, which it binds too weakly or not at all. In rev-vdW-DF2, 7 differences between them of over 0.2 eV (0.61 on average) were 25% off, and 100% had the right sign. So rev-vdW-DF2 missed our pass mark (0.2 eV and 25%, with differences under 50% off and 85% right in sign). Trends between faces are barely tested. No measured case had a halogen, a precursor or a large ligand, or was on Mo or a compound.", "A random 75 early fragments were searched again, about three times as hard and from another seed. In rev-vdW-DF2 that found a state over 0.1 eV lower (3% of a mean formation energy) in 6 of them, by at most 0.8 eV. The larger ones among them had had about 50 to 65 starts on PET-MAD, where later ones have 112."], "formation_energy_eV": {"reaction": "4 CH4(g) + 2 NH3(g) → Me-amd* + 6.5 H2(g)", "rev-vdW-DF2": 2.85, "r²SCAN+rVV10": 3.35, "optB88-vdW": 2.67, "RPBE": 4.65, "range": "1.98 eV, 59% of their mean size (0.68 eV without RPBE)", "signs": "agree"}, "in_rev-vdW-DF2": {"bonded": "N to 1 Al (×2)", "bonds_to_the_slab_Å": {"N5–Al(s)": [1.92], "N11–Al(s)": [1.97]}, "own_bonds_Å": {"C1–N5": 1.47, "N5–C6": 1.35, "C6–C7": 1.51, "C6–N11": 1.33, "N11–C12": 1.47}, "bader_charge_e": -0.94, "bader_charges_e": {"C1": 0.31, "N5": -1.38, "C6": 1.03, "C7": 0.02, "N11": -1.36, "C12": 0.3}, "work_function_eV": {"clean": 4.6, "with_it": 3.64}, "largest_move_of_a_slab_atom_Å": 0.64, "poses_and_their_eV_above_it_on_the_structures_mesh": [["N to 1 Al (×2)", 0.0], ["N to 1 Al and 1 Cu; C to 1 Al; N to 1 Al", 0.01], ["N to 1 Al; C to 1 Al; N to 1 Al and 1 Cu", 0.01], ["N to 1 Al (×2)", 0.13]], "structure_Å": "C1 0.00 0.00 2.71; H2 0.52 0.84 3.20; H3 -0.81 0.43 2.10; H4 -0.46 -0.64 3.47; N5 0.90 -0.75 1.82; C6 1.95 -1.38 2.39; C7 2.04 -1.39 3.89; H8 2.95 -1.86 4.26; H9 1.18 -1.92 4.32; H10 2.00 -0.36 4.28; N11 2.89 -1.96 1.65; C12 3.92 -2.77 2.32; H13 3.48 -3.54 2.96; H14 4.52 -3.28 1.55; H15 4.62 -2.14 2.90; Al(s) 0.29 -0.82 0.00; Al(s) 3.22 -1.78 -0.29"}, "run_times": ["a search for a fragment's poses with the learned potential PET-MAD (87 atoms): 631 s on 16 vCPUs (Intel Xeon).", "relaxations with a learned potential, and not DFT (87 atoms): 18 s on one shared H100.", "rev-vdW-DF2 relaxation of a slab, 8 runs (72 to 87 atoms): 53 to 470 s each on 16 vCPUs (AMD EPYC, Intel Xeon).", "rev-vdW-DF2 single point on a slab, with a search for lower electronic states, 4 runs (72 to 87 atoms): 18 to 451 s each on 16 vCPUs (AMD EPYC, Intel Xeon).", "r²SCAN+rVV10 single point on a slab, with a search for lower electronic states, 2 runs (72 to 87 atoms): 322 to 478 s each on 16 vCPUs (Intel Xeon).", "optB88-vdW single point on a slab, with a search for lower electronic states, 2 runs (72 to 87 atoms): 32 to 79 s each on 16 vCPUs (Intel Xeon).", "RPBE single point on a slab, with a search for lower electronic states, 2 runs (72 to 87 atoms): 27 to 113 s each on 16 vCPUs (AMD EPYC, Intel Xeon).", "rev-vdW-DF2 force constants of an adsorbate by finite differences in the DFT code, 3 runs (87 atoms): 440 to 922 s each on 16 vCPUs (AMD EPYC, Intel Xeon)."]}